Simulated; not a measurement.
{"formula": "EuVO2(SeO3)2", "space_group": "P-1", "property": "effective masses", "method": {"name": "r²SCAN without spin–orbit coupling or phonons, as the bare bands' conductivity masses, averaged over each edge's carriers at 300 K", "program": "The DFT code and BoltzTraP2 26.3.1"}, "notes": ["A carrier's mass is the harmonic mean over directions.", "The distance to the next band is the least at one k-point, among the states within 0.1 eV of the edge.", "A density-of-states mass is that of one band with both spins which would hold as many carriers.", "Spin–orbit coupling on its heavy atoms can change the masses markedly.", "The moments are held in their order, which a real crystal may have lost at 300 K. Another order, even of nearly the same energy, can halve or double a heavy mass.", "Values are capped at 50 mₑ. A heavier mass is only rough, and the interpolation's noise can make it far too light.", "Coordinates of k are in the reciprocal axes of the conventional cell.", "The remaining notes are on the crystal's structure and ground state.", "r²SCAN puts Eu's filled 4f levels too high, which narrows the gap of a compound of divalent Eu or closes it, and its volume can be 5% too small. It also binds trivalent Eu too weakly, by about 0.6 eV for each Eu atom beyond its usual error, in our test against measurement.", "Beside the open 4f shell of trivalent Ce, Eu or Yb, the gap in r²SCAN usually opens at the 4f levels, and was 4 to 8 times too narrow in our tests on five oxides.", "r²SCAN can choose the wrong magnetic order, or give one to a crystal that really has none."], "caution": "Some of these results are doubtful; see the notes after them.", "structure": {"cell": {"a": 6.766, "b": 7.085, "c": 13.534, "alpha": 89.16, "beta": 89.13, "gamma": 89.83}, "sites": [["Eu", "2i", 0.0765, 0.2493, 0.4315], ["Eu", "2i", 0.3765, 0.7536, 0.3631], ["V", "2i", 0.3665, 0.4658, 0.8844], ["V", "2i", 0.3892, 0.9827, 0.8833], ["Se", "2i", 0.0282, 0.2432, 0.1494], ["Se", "2i", 0.1057, 0.2419, 0.6607], ["Se", "2i", 0.2093, 0.7473, 0.0915], ["Se", "2i", 0.4518, 0.7449, 0.638], ["O", "2i", 0.0247, 0.5798, 0.396], ["O", "2i", 0.0251, 0.7545, 0.7302], ["O", "2i", 0.0339, 0.9224, 0.4008], ["O", "2i", 0.1021, 0.564, 0.8944], ["O", "2i", 0.1069, 0.9466, 0.8913], ["O", "2i", 0.2086, 0.7552, 0.2143], ["O", "2i", 0.2918, 0.746, 0.5419], ["O", "2i", 0.3011, 0.2405, 0.5804], ["O", "2i", 0.3038, 0.2507, 0.9259], ["O", "2i", 0.3613, 0.9384, 0.0594], ["O", "2i", 0.3631, 0.5554, 0.068], ["O", "2i", 0.3821, 0.0811, 0.3941], ["O", "2i", 0.3823, 0.4288, 0.3936], ["O", "2i", 0.406, 0.4316, 0.7672], ["O", "2i", 0.4254, 0.0516, 0.7694], ["O", "2i", 0.4338, 0.7499, 0.8818]], "relaxed_in": "r²SCAN", "starting_structure": "a measured one from the Crystallography Open Database"}, "values": {"electron_mass_mₑ": 46, "electron_masses_by_direction_mₑ": {"along a": 20, "along b": "over 50", "along c": "over 50"}, "electron_density_of_states_mass_mₑ": 10, "effective_density_of_conduction_states_at_300_K_per_cm3": 8.1e+20, "conduction_bottom_at": "zone-boundary point k = (0.5, 0.5, 0)", "distance_to_the_next_conduction_band_of_its_spin_eV": 0.01, "distance_to_the_conduction_bottom_of_the_other_spin_eV": 2.31, "hole_mass_mₑ": 9.3, "hole_masses_by_direction_mₑ": {"at 2° from the normal to the bc plane": 4.6, "at 2° from b": 14, "at 3° from the normal to the ab plane": 26}, "hole_density_of_states_mass_mₑ": 5.3, "effective_density_of_valence_states_at_300_K_per_cm3": 3.1e+20, "valence_top_at": "zone-boundary point k = (0, 0, 0.5)", "distance_to_the_next_valence_band_of_its_spin_eV": 0.01, "distance_to_the_valence_top_of_the_other_spin_eV": 0.17}, "ground_state": {"method": "r²SCAN", "program": "dft", "energy_above_hull_meV_per_atom": 0, "magnetic_order": "ferromagnetic", "kind_of_order_is_decided_in_this_method": false}, "notes_on_the_results": {"notes": ["Electrons, whose edge lies at the zone-boundary point k = (0.5, 0.5, 0): 19.9 mₑ along a, 70 along b and 1200 along c, with a harmonic mean of 45.8. Their density-of-states mass, that of one band with both spins which would hold as many carriers as all their valleys do, is 10.1 mₑ. At the edge's own wavevector, the next band of its spin lies 0.05 eV higher. Among the states within 0.1 eV of the edge, that vertical distance falls to about 0.01 eV. The other spin's edge lies about 2.31 eV higher.", "The gap of these bands, 0.30 eV, is well under HSE06's, 2.53, so their edges may be other states than the real ones, or have other shapes.", "The remaining notes are on the crystal's structure and ground state.", "The crystal's relaxation began in space group P2_1/m with 48 atoms in the primitive cell, and didn't keep that symmetry.", "Its Eu has a moment of about 6 μB, which marks it as trivalent, or nearly so. The real trivalent ion has no moment in its ground state, since its orbital moment, which is left out here, cancels its spin. r²SCAN also puts its one empty majority-spin 4f level at or just above the Fermi level, which closes any real gap or makes it far too narrow.", "The magnetic order is undecided, since an order that lay near or below parallel spins in rougher runs has no final run on this structure."], "on_the_method": {"known_error": "We have no test on magnets or on bands as narrow as its electrons' and holes', whose masses depend strongly on the functional, and whose real carriers often hop as small polarons."}}, "run_times": {"this_property": ["r²SCAN single point with band energies, 8 runs (48 atoms, 64 k-points, spin-polarised): from 82 s (bands at 2 k-points) to 8.4 min (bands at 160 k-points) on 16 vCPUs, summing to 27 min.", "BoltzTraP2, band interpolation and Boltzmann transport (48 atoms, 19 bands, 264 irreducible k-points): 4 s on 4 vCPUs (Intel Xeon).", "Together these used 7.3 vCPU-hours."]}}